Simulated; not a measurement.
{"formula": "C14H21NO", "space_group": "P2_1", "property": "spin–orbit splittings at the band edges", "method": {"name": "r²SCAN with spin–orbit coupling", "program": "dft", "known_error": "In our tests on 11 semiconductors with no atom heavier than tellurium, r²SCAN's split-off energies were typically 5% under the measured ones (in Carrier and Wei, arXiv:cond-mat/0403409), while its gaps are usually too narrow, and its spin splittings have had only one test against measurement (Sakano et al., arXiv:1205.3005)."}, "notes": ["The bands, and so the gap, were made self-consistent with spin–orbit coupling, with no atom moved.", "Coordinates of k are in the reciprocal axes of the conventional cell.", "The remaining notes are on the crystal's structure and ground state.", "In a crystal of molecules, the gap in r²SCAN+rVV10 was typically 35 to 45% narrower than by G₀W₀ in our tests."], "values": {"r²SCAN_gap_without_the_coupling_eV": 2.62, "r²SCAN_gap_with_the_coupling_eV": 2.62, "valence_top_at": "near k = (0.5, 0.25, 0)", "conduction_bottom_at": "near k = (0.17, 0.08, −0.25)", "valence_spin_splitting_meV": 0, "conduction_spin_splitting_meV": 0}, "structure": {"cell": {"a": 9.144, "b": 6.676, "c": 9.614, "beta": 101.36}, "sites": [["C", "2a", 0.0004, 0, 0.3866], ["C", "2a", 0.0402, 0.2877, 0.2305], ["C", "2a", 0.073, 0.6762, 0.7009], ["C", "2a", 0.0734, 0.8578, 0.2967], ["C", "2a", 0.1142, 0.1474, 0.1397], ["C", "2a", 0.1879, 0.9686, 0.2264], ["C", "2a", 0.2554, 0.8255, 0.1387], ["C", "2a", 0.3089, 0.1387, 0.7703], ["C", "2a", 0.3811, 0.7218, 0.1841], ["C", "2a", 0.3774, 0.2889, 0.6785], ["C", "2a", 0.4228, 0.9708, 0.8185], ["C", "2a", 0.4392, 0.5691, 0.097], ["C", "2a", 0.4668, 0.8762, 0.6864], ["C", "2a", 0.4645, 0.5409, 0.3945], ["H", "2a", 0.0124, 0.2916, 0.7866], ["H", "2a", 0.0127, 0.9134, 0.8333], ["H", "2a", 0.0294, 0.0905, 0.0514], ["H", "2a", 0.081, 0.4189, 0.5652], ["H", "2a", 0.0859, 0.0566, 0.4746], ["H", "2a", 0.1223, 0.7775, 0.6337], ["H", "2a", 0.1265, 0.3535, 0.3138], ["H", "2a", 0.129, 0.734, 0.3609], ["H", "2a", 0.1643, 0.6217, 0.7839], ["H", "2a", 0.1968, 0.2284, 0.0927], ["H", "2a", 0.1957, 0.7958, 0.031], ["H", "2a", 0.2063, 0.0725, 0.7104], ["H", "2a", 0.2763, 0.0226, 0.3125], ["H", "2a", 0.2817, 0.2147, 0.8625], ["H", "2a", 0.3162, 0.2875, 0.5686], ["H", "2a", 0.3485, 0.5069, 0.3984], ["H", "2a", 0.3674, 0.8115, 0.6193], ["H", "2a", 0.3746, 0.4406, 0.7197], ["H", "2a", 0.3809, 0.8584, 0.8828], ["H", "2a", 0.4551, 0.2529, 0.2817], ["H", "2a", 0.4747, 0.0527, 0.4962], ["O", "2a", 0.3823, 0.5258, 0.9747], ["N", "2a", 0.4664, 0.7386, 0.3262]], "relaxed_in": "r²SCAN+rVV10", "starting_structure": "a measured one from the Crystallography Open Database"}, "ground_state": {"method": "r²SCAN+rVV10", "program": "dft", "energy_above_hull_meV_per_atom": 133, "magnetic_order": "none"}, "notes_on_the_results": {"notes": ["Without the coupling, neither edge is a threefold level that lies clear of the other bands, so no split-off energy is given.", "Spins at the valence edge: the band's two branches lie within 1 meV of each other. The edge is a valley away from the k-points at which time reversal makes them meet, so it has no linear coefficient.", "Spins at the conduction edge: the band's two branches lie within 1 meV of each other. The edge lies 0.200 Å⁻¹ from Γ, where time reversal makes them meet, and 14 meV lower than the band there. That is more than the splitting, so the edge has been moved by something else, and no linear coefficient describes it.", "The remaining notes are on the crystal's structure and ground state.", "Its volume ends 5% smaller than in the measured structure from which it began. The calculation leaves out thermal and zero-point expansion."]}, "run_times": {"this_property": ["r²SCAN single point, 2 runs (74 atoms): 8 s (18 k-points) and 46 s (72 k-points) on 16 vCPUs.", "r²SCAN single point with band energies, 2 runs (74 atoms, 18 k-points): 20 s (bands at 48 k-points) and 28 s (bands at 70 k-points) on 16 vCPUs (AMD EPYC).", "r²SCAN+SOC single point with band energies (74 atoms, 18 k-points, with a search for the band edges over many further k-points): 1.9 min on 16 vCPUs (AMD EPYC).", "Together these used 58 vCPU-minutes."]}}